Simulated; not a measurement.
{"formula": "CsThS3", "space_group": "C2/m", "property": "electric field gradients and quadrupole couplings", "method": {"name": "r²SCAN+rVV10", "program": "dft", "known_error": "In our tests on 74 crystals, 83 quadrupole couplings of various elements lay typically 10% from the measured ones, and within 25% four times in five, though small ones can be far off."}, "notes": ["The gradients are for atoms at rest. Vzz is the tensor's principal value of largest size. A coupling is the size of eQVzz/h, for the isotope's tabulated quadrupole moment Q (Stone, IAEA, INDC(NDS)-0833, 2021). A site's number counts its element's sites in the structure's order.", "Spin–orbit coupling is left out, which can move the gradients at and beside Th. In our tests it moved some heavy elements' by next to nothing, and Bi's in Bi₂Se₃ by over half.", "We haven't compared a gradient at Th with measurement, so the known error doesn't cover it.", "The remaining notes are on the crystal's structure and ground state.", "The gap in r²SCAN+rVV10 is typically 20 to 30% too narrow, by our tests."], "caution": "Some of these results are doubtful; see the notes after them.", "structure": {"cell": {"a": 17.866, "b": 4.232, "c": 9.993, "beta": 124.15}, "sites": [["Cs", "4i", 0.0961, 0, 0.4354], ["Th", "4i", 0.3269, 0, 0.9271], ["S", "4i", 0.15, 0, 0.8595], ["S", "4i", 0.2294, 0, 0.2847], ["S", "4i", 0.4789, 0, 0.8796]], "relaxed_in": "r²SCAN+rVV10", "starting_structure": "a calculated one from the Alexandria database"}, "values": {"sites": {"Cs": {"Vzz_1e21_V_per_m2": -11.4, "asymmetry": 0.81, "isotope": "133Cs", "quadrupole_coupling_size_MHz": 0.947, "highest_NQR_line_MHz": 0.189}, "Th": {"Vzz_1e21_V_per_m2": -13.3, "asymmetry": 0.66, "isotope": "229Th", "quadrupole_coupling_size_MHz": 997, "highest_NQR_line_MHz": 279}, "S1": {"Vzz_1e21_V_per_m2": -0.39, "asymmetry": 0.25, "Vzz_axis": "at 24° to its shortest bond (to Th)", "isotope": "33S", "quadrupole_coupling_size_MHz": 0.654, "highest_NQR_line_MHz": 0.33}, "S2": {"Vzz_1e21_V_per_m2": -0.79, "asymmetry": 0.4, "Vzz_axis": "at 79° to its shortest bond (to Th)", "isotope": "33S", "quadrupole_coupling_size_MHz": 1.33, "highest_NQR_line_MHz": 0.684}, "S3": {"Vzz_1e21_V_per_m2": 26.9, "asymmetry": 0.41, "Vzz_axis": "towards a neighbouring S", "isotope": "33S", "quadrupole_coupling_size_MHz": 45.1, "highest_NQR_line_MHz": 23.2}}}, "ground_state": {"method": "r²SCAN+rVV10", "program": "dft", "energy_above_hull_meV_per_atom": 68, "magnetic_order": "none"}, "notes_on_the_results": {"notes": ["By Löwdin's projections, S1's p orbital along the axis of Vzz holds 1.55 electrons, and the two across it 1.57 each on average; S2's p orbital along the axis of Vzz holds 1.60 electrons, and the two across it 1.53 each on average; S3's p orbital along the axis of Vzz holds 1.03 electrons, and the two across it 1.69 each on average. These counts move charge from anions to cations, so they compare only between sites with like neighbours, and to about 0.03 electron. In our tests such counts followed large changes of a gradient, but not always those of about 10%.", "Where the asymmetry is near 1, Vzz's sign and axis say little."]}, "run_times": {"this_property": ["r²SCAN+rVV10 single point with electric field gradients (10 atoms, 135 k-points): 11 s on 16 vCPUs (Intel Xeon).", "r²SCAN+rVV10 single point (10 atoms, 135 k-points): 10 s on 16 vCPUs (Intel Xeon).", "Together these used 5.6 vCPU-minutes."]}}